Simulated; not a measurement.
{"formula": "Nb2RuB2", "space_group": "P4/mnc", "property": "Bader charges", "method": {"name": "r²SCAN, with Bader's analysis of the density", "program": "our DFT code", "known_error": "In our tests on over 100 crystals, our DFT code's and VASP's mean charges of an element differed by 0.01 e in the median, and by about 0.3 e at most, in perchlorates, where our DFT code's match a calculation with all the electrons."}, "notes": ["A Bader charge is not an oxidation state: in a salt it's usually smaller, and in an alloy it also counts how the atoms share the space.", "Our own script averages the atoms' charges, and gives any maximum of the density on a bond between two like atoms of a non-metal or metalloid to those atoms.", "Electrons between the atoms, as in an electride, count as an atom's unless the density has a maximum there."], "values": {"mean_charges_e": {"Nb": 1.38, "Ru": -0.65, "B": -1.05}, "mean_basin_volumes_Å3": {"Nb": 11.9, "Ru": 15.8, "B": 9.8}}, "structure": {"cell": {"a": 5.899, "c": 6.811}, "sites": [["Nb", "8h", 0.1667, 0.313, 0], ["Ru", "4e", 0, 0, 0.2792], ["B", "8g", 0.1122, 0.6122, 0.25]], "relaxed_in": "r²SCAN", "starting_structure": "a calculated one from the Open Quantum Materials Database"}, "ground_state": {"method": "r²SCAN", "program": "our DFT code", "energy_above_hull_meV_per_atom": 33, "magnetic_order": "none"}, "run_times": {"this_property": ["Our DFT code, r²SCAN single point with Bader charges (20 atoms, 360 k-points): 15 s on 16 vCPUs (AMD EPYC)."]}}